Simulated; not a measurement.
{"formula": "Tl3CoBr5", "space_group": "I4/mcm", "property": "relaxed structure and formation energy", "method": {"name": "r²SCAN+U+rVV10 (U = 2.3 eV on Co)", "program": "our DFT code", "known_error": "On oxides and halides with a U in our tests, it missed measured formation enthalpies by 0.03 eV per atom and volumes by 2% on average. Its competing phases and elements may have used any of our builds. Put on one zero, their energies agreed within 0.13 meV per atom in nine of ten, but about one magnetic run in fifty ended in another state."}, "notes": ["A learned potential took the relaxation's first steps, and DFT finished it. No distortion of lower symmetry was looked for, except any that an order of spins or orbitals brings, so the crystal may be unstable against one.", "The values with spin–orbit coupling rest on a further run, with no atom moved and the spins started along c. All the others leave it out. In our tests on six compounds, our DFT code and VASP differed by 0.01 eV per atom on average in the coupling's effect on the formation energy.", "The hull is built from a list of measured and predicted phases of these elements, in the same method. Most of those were relaxed by a learned potential and then loosely by DFT, which in a few left the potential's cell as it was.", "The energies of the metals with a U, and of O₂, F₂ and Cl₂, each have a shift that is fitted to measured formation enthalpies.", "A label such as Tl1 counts that element's sites, in the structure's order.", "The formation energy is relative to hcp Tl, Co's fitted energy and solid Br₂.", "Our list of phases has no other structure of this formula, so none was compared.", "In our tests on five chlorides and bromides, the gap in r²SCAN with a U was up to 1.5 eV too narrow.", "With spin–orbit coupling a gap in r²SCAN+U+rVV10 is usually too narrow, so it needn't be nearer the real one than the gap without.", "r²SCAN+U+rVV10 can choose the wrong magnetic order, or give one to a crystal that really has none."], "caution": "Some of these results are doubtful; see the notes after them.", "values": {"formation_energy_eV_per_atom": -0.864, "energy_above_hull_meV_per_atom": 0, "band_gap_eV": 2.45, "gap_is_direct": false, "least_direct_gap_eV": 2.46, "density_g_per_cm3": 6.43, "volume_Å3_per_atom": 30.76, "magnetic_order": "antiferromagnetic", "kind_of_order_is_decided_in_this_method": true, "net_moment_μB_per_formula_unit": 0.0, "formation_energy_with_spin_orbit_eV_per_atom": -0.804, "band_gap_with_spin_orbit_eV": 2.31, "dimensions_of_bonding": 3, "is_polar": false, "nearest_neighbours_Å": {"Co–Br": 2.41, "Tl–Br": 3.24}, "neighbours": {"Tl1": "10 Br (8 at 3.54 and 2 at 3.81 Å)", "Tl2": "8 Br (2 at 3.24, 2 at 3.28 and 4 at 3.51 Å) and 1 Tl at 3.63 Å", "Co": "4 Br at 2.41 Å [CoBr₄ tetrahedron, angles 104 to 112°]", "Br1": "6 Tl (4 at 3.24 and 2 at 3.81 Å)", "Br2": "1 Co at 2.41 Å and 5 Tl (1 at 3.28, 2 at 3.51 and 2 at 3.54 Å)"}, "lowest_mixture_of_other_formulas": [{"formula": "TlBr", "space_group": "Pm-3m", "share_of_atoms": 0.667, "formation_energy_eV_per_atom": -0.954, "structure_is_from": "the Materials Project"}, {"formula": "CoBr2", "space_group": "P-3m1", "share_of_atoms": 0.333, "formation_energy_eV_per_atom": -0.679, "structure_is_from": "the Materials Project"}], "energy_above_that_mixture_meV_per_atom": -2}, "structure": {"cell": {"a": 8.522, "c": 15.248}, "sites": [["Tl", "4a", 0, 0, 0.25], ["Tl", "8h", 0.1508, 0.6508, 0], ["Co", "4b", 0, 0.5, 0.25], ["Br", "4c", 0, 0, 0], ["Br", "16l", 0.1575, 0.6575, 0.3473]], "relaxed_in": "r²SCAN+U+rVV10 (U = 2.3 eV on Co)", "before_relaxation": {"source": "a calculated one from the Alexandria database", "space_group": "I4/mcm", "cell": {"a": 8.878, "c": 15.18}, "sites": [["Tl", "4a", 0, 0, 0.25], ["Tl", "8h", 0.1586, 0.6586, 0], ["Co", "4b", 0, 0.5, 0.25], ["Br", "4c", 0, 0, 0], ["Br", "16l", 0.1502, 0.6502, 0.3465]]}}, "notes_on_the_results": {"notes": ["Through its 10 Br, Tl1 shares faces with 8 Tl, edges with 4 Tl and 4 Co, and corners with 10 Tl. Through its 8 Br, Tl2 shares faces with 9 Tl, edges with 2 Co, and corners with 6 Tl and 2 Co. Through its 4 Br, Co shares edges with 8 Tl, and corners with 4 Tl.", "The relaxed crystal is itself among the listed phases, one built by analogy with a form of Tl₃CoCl₅.", "Occupations of the d shells' natural orbitals, out of 1 for each spin, with U = 2.3 eV on Co: Co, majority 1.00 × 5 and minority 0.99 × 2, 0.13 × 2, 0.10.", "The electrons with a U may settle in several states, and this is the lowest that a search found in this cell.", "The band gap is indirect, from a point near k = (0.13, 0, 0.93) to Γ. The least direct gap lies at Γ. Here k is in the reciprocal axes of the conventional cell."]}, "run_times": {"relaxation_and_ground_state": ["The learned potential PET-OMat, first guess at the structure, which DFT may not use (18 atoms): 9 s on 4 vCPUs (Intel Xeon).", "Our DFT code, r²SCAN+U+rVV10 single point, 8 runs (18 atoms, spin-polarised): from 19 s (16 k-points, light settings) to 30 s (32 k-points, light settings) on 4 vCPUs (Intel Xeon), summing to 3.3 min.", "Our DFT code, r²SCAN+U+rVV10 single point, 5 runs (36 atoms, spin-polarised, light settings): from 10 s to 22 s (both of those: 8 k-points) on 16 vCPUs (Intel Xeon), summing to 83 s.", "Our DFT code, r²SCAN+U+rVV10 search for the lowest filling of the orbitals, 2 runs (18 atoms, 9 k-points, spin-polarised, light settings): 51 s to 3.6 min each on 4 vCPUs (Intel Xeon).", "Our DFT code, r²SCAN+U+rVV10 relaxation, 3 runs (18 atoms, spin-polarised): from 12 s (75 k-points, 2 steps) to 26 s (16 k-points, 6 steps) on 16 vCPUs, summing to 58 s.", "Our DFT code, r²SCAN+U+rVV10 single point (18 atoms, 16 k-points, light settings): 35 s on 4 vCPUs (Intel Xeon).", "Our DFT code, r²SCAN+U+rVV10 single point with band energies, 3 runs (18 atoms, spin-polarised): from 12 s (16 k-points, bands at 9 k-points) to 48 s (75 k-points, bands at 37 k-points) on 16 vCPUs (Intel Xeon), summing to 82 s.", "Our DFT code, r²SCAN+U+rVV10+SOC single point with band energies, 2 runs (18 atoms, 16 k-points): 39 s (bands at 9 k-points) and 95 s (with a search for the band edges over many further k-points) on 16 vCPUs (Intel Xeon).", "Together these used 2.2 vCPU-hours."]}}